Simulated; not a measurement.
{"material": "amorphous SiO₂/largely crystalline HfO₂ with an oxide layer of 50% Ge and 50% Ti", "family": "dipole layers between amorphous silica and largely crystalline hafnia", "design": {"dopant": "Ge", "codopant": "Ti", "share": 50}, "added_cations_1e14_per_cm2": {"Ge": 3.63, "Ti": 3.63}, "method": "Learned potentials made this structure. NEP89 quenched the two films, and PET-MAD relaxed them, and then, with every mass set to 25 u, melted the middle of the stack at 5000 K, held it at 3200 K for 4.5 ps, cooled it to 1400 K in 9 ps and then to 100 K, and relaxed it. r²SCAN at 500 eV (PAW, Γ point, dipole correction) then relaxed it for up to 12 steps, towards 0.12 eV/Å. Atoms tagged 0 stayed where the potentials put them, and those tagged 2 moved as one body. The undoped stacks' and crystalline oxides' values were calculated beforehand in the DFT code, with the same PAW files. A threshold shift is the vacuum step of a blank, which is the same stack with a layer of HfO₂, less this stack's.", "check_against_measurements": "This method missed its check: for six elements, differences between mean shifts were 0.32 V off, where 0.25 was allowed and predicting no change gives 0.44. That supports a large change's direction, and not its size. The other quantities are unchecked. No measured shift was compared for Ge. Measured with Ti alone, in other stacks: about +0.25 V for 1 nm of its oxide (Maeng et al., Applied Physics Letters 96, 082905, 2010).", "limits": "There is no silicon channel, gate metal or fixed charge, and the layer was put at the interface by hand. The potentials have no explicit long-range electrostatics. PET-MAD's energies favour large dipoles more than r²SCAN's do, so it probably exaggerates differences between layers. The slab's free faces can set its gap. The melt's height is fixed by an assumed volume for each oxide, which the added thickness mostly repeats.", "note": "This is one small glass. Its step scatters from glass to glass by 0.6 to 1.2 V, depending on the layer, so only the mean of many is a prediction. A state's shares are as the DFT code divides it among the atoms, and another division would give other shares.", "zero_of_the_shifts": "The blank only adds HfO₂ to HfO₂, which should shift nothing, yet its vacuum step lies 0.26 ± 0.05 V from that of the stack with no layer, for an unknown cause. So the zero of these shifts is unsure by about that much, and those from the blank were mostly more negative than the measured ones. This layer's mean shift is negative from the blank and positive from the stack with no layer, so the calculation doesn't show which way it moves a threshold.", "threshold_shift_of_all_cells_V": {"mean": -0.12, "standard_error": 0.07, "cells": 124, "mean_from_the_stack_with_no_layer": 0.134}, "r2SCAN": {"vacuum_step_hafnia_less_silica_eV": -1.686, "slab_gap_eV": 3.256, "highest_filled_state_shares": {"Si": 0.0, "O": 0.95, "Hf": 0.02, "Ti": 0.02, "Ge": 0.01}, "lowest_empty_state_shares": {"Si": 0.0, "O": 0.18, "Hf": 0.03, "Ti": 0.78, "Ge": 0.0}, "threshold_shift_V": -0.008, "largest_force_left_eV_per_angstrom": 0.483, "dopants": {"Ge": {"effective_coordination_number": 4.07, "oxygen_bond_angstrom": 1.772, "share_of_its_oxygens_on_Si": 0.44, "share_of_its_oxygens_on_Hf": 0.44}, "Ti": {"effective_coordination_number": 4.8, "oxygen_bond_angstrom": 1.895, "share_of_its_oxygens_on_Si": 0.39, "share_of_its_oxygens_on_Hf": 0.61}}, "Si_O_Si_bridges": 40, "oxygens_on_one_Si": 16, "O_O_bonds": 0}, "structure_from_the_learned_potentials": {"cell_angstrom": [10.5, 10.5, 29.0], "elements": "Si O O O O O Si O O O O O Si Si O Si O O O Si O O O Si O Si Si Si O O Si Si O Si Si Si O O O Si Si O Si O O Si O O O O O Si O Si O O O O Si O Si O Si O O O O O O O O O O O O O O O Hf Hf O O O O O Hf Hf Hf Hf O O O O O O O Hf O Hf Hf O Hf O Hf Hf O O O O O Hf O O O O O O Hf O O O Hf O O Hf Hf O Hf O O Hf O Hf Hf O Hf O O O O O O Hf Hf O Ti O Ge O Ti O O Ge O O O O Ti Ge O O Ge O O Ti O O O", "tags": "110111110011111110000100100001110110001000001000001010101010001011100111111222121221212111212211212222212221112112122112121111122212212211122211111111111111111111111111", "positions_angstrom": [[0.656, 7.44, 10.674], [10.3, 4.471, 13.549], [5.498, 1.942, 7.761], [5.087, 7.614, 11.75], [9.714, 6.771, 11.064], [3.581, 8.19, 9.717], [3.164, 6.597, 9.566], [5.843, 0.822, 15.16], [8.62, 5.064, 6.662], [3.021, 6.167, 7.968], [7.518, 9.029, 16.22], [8.859, 4.375, 11.343], [4.927, 8.659, 10.513], [8.868, 4.031, 12.917], [4.829, 4.974, 12.489], [0.102, 5.318, 14.904], [4.476, 5.741, 10.056], [2.45, 4.68, 5.759], [6.457, 4.384, 7.99], [3.416, 8.642, 6.222], [3.221, 0.674, 7.401], [8.441, 5.817, 9.074], [1.993, 8.897, 7.018], [6.089, 3.212, 6.939], [0.674, 8.805, 11.511], [8.752, 9.887, 7.284], [2.376, 6.126, 6.453], [6.188, 8.374, 7.773], [5.011, 3.895, 5.936], [4.209, 1.666, 9.884], [6.737, 5.166, 14.987], [5.365, 1.174, 10.969], [9.232, 0.253, 5.984], [8.487, 5.794, 10.665], [0.432, 3.015, 16.61], [0.744, 7.982, 7.545], [3.233, 3.182, 7.754], [9.786, 8.64, 7.456], [0.833, 7.769, 9.106], [7.53, 5.58, 7.777], [8.826, 3.444, 6.563], [0.48, 1.343, 7.602], [0.002, 1.269, 6.042], [3.533, 9.895, 5.192], [1.95, 6.374, 10.68], [3.462, 3.5, 6.155], [7.404, 2.807, 6.091], [4.726, 8.61, 7.156], [8.807, 0.345, 8.603], [3.287, 2.171, 5.248], [1.642, 5.854, 15.147], [3.953, 1.818, 8.303], [9.825, 9.802, 14.715], [2.821, 0.724, 5.795], [6.472, 7.2, 18.066], [9.991, 2.781, 5.635], [6.967, 1.349, 10.688], [9.069, 2.975, 8.105], [5.366, 6.056, 11.391], [6.768, 6.92, 7.355], [9.789, 1.638, 8.662], [0.836, 6.633, 6.615], [1.996, 1.493, 14.378], [7.237, 9.408, 7.11], [4.96, 10.126, 11.166], [9.865, 1.789, 10.308], [0.846, 2.076, 15.377], [3.229, 7.18, 5.541], [1.272, 0.677, 5.281], [6.965, 6.032, 11.174], [7.762, 4.862, 13.775], [6.122, 8.555, 9.39], [1.061, 8.723, 19.634], [9.027, 5.446, 20.168], [9.158, 1.742, 20.131], [10.124, 5.342, 23.759], [2.067, 5.348, 23.798], [7.635, 3.6, 21.99], [2.831, 1.872, 18.335], [0.919, 0.092, 23.379], [9.178, 10.485, 18.19], [10.161, 3.591, 21.801], [2.068, 8.841, 23.798], [9.055, 7.125, 18.121], [4.869, 5.354, 23.74], [0.079, 0.251, 19.593], [3.499, 8.846, 22.263], [10.161, 3.533, 19.663], [2.717, 5.247, 18.439], [1.587, 0.241, 18.168], [4.87, 1.853, 23.741], [3.783, 8.86, 20.05], [10.161, 7.094, 21.802], [4.91, 7.098, 21.781], [10.082, 2.319, 17.776], [6.75, 0.197, 18.214], [8.752, 5.349, 22.286], [10.152, 4.347, 16.128], [8.752, 1.85, 22.286], [0.919, 7.094, 23.38], [7.637, 7.101, 21.99], [6.16, 0.102, 23.373], [4.869, 8.851, 23.737], [2.556, 8.914, 18.29], [0.921, 3.593, 23.38], [2.381, 0.094, 21.98], [4.909, 3.597, 21.785], [3.949, 3.701, 18.503], [7.294, 4.866, 16.449], [3.619, 5.559, 20.187], [6.162, 3.6, 23.373], [1.22, 2.144, 19.766], [6.332, 8.822, 19.919], [7.309, 5.351, 23.803], [3.907, 1.696, 20.042], [2.384, 3.597, 21.983], [10.124, 8.85, 23.758], [7.761, 8.895, 18.38], [6.494, 1.739, 20.187], [2.071, 1.843, 23.798], [7.877, 1.698, 16.219], [6.162, 7.101, 23.37], [3.602, 7.029, 18.113], [6.224, 5.284, 19.676], [5.088, 7.137, 19.626], [7.732, 5.557, 18.306], [1.404, 8.1, 16.882], [3.5, 1.846, 22.266], [7.312, 1.853, 23.808], [7.633, 0.103, 21.991], [5.491, 3.383, 19.782], [7.309, 8.853, 23.804], [3.5, 5.349, 22.266], [5.354, 0.092, 19.703], [2.381, 7.096, 21.978], [8.751, 8.852, 22.284], [9.012, 8.788, 20.141], [0.894, 5.37, 19.231], [4.656, 8.913, 15.817], [4.908, 0.1, 21.785], [10.129, 1.843, 23.754], [10.16, 0.09, 21.799], [10.254, 7.141, 19.728], [8.022, 10.485, 14.702], [6.281, 2.747, 17.917], [8.072, 1.697, 18.213], [1.804, 3.494, 17.377], [1.01, 7.584, 15.291], [1.256, 0.804, 13.117], [6.088, 2.443, 16.185], [1.467, 8.546, 13.955], [9.893, 6.791, 15.016], [8.579, 1.344, 11.469], [8.51, 2.442, 12.916], [8.907, 10.47, 12.492], [2.844, 0.324, 15.12], [4.222, 1.949, 16.606], [4.512, 3.407, 13.329], [4.366, 0.189, 16.001], [8.349, 3.621, 18.691], [5.096, 2.086, 12.297], [6.198, 8.332, 15.195], [6.816, 9.182, 13.804], [2.926, 2.772, 13.896], [0.311, 9.738, 13.106], [6.045, 6.611, 14.877], [5.638, 3.858, 14.843], [4.048, 10.398, 17.911]]}, "structure_after_r2SCAN": {"cell_angstrom": [10.5, 10.5, 29.0], "elements": "Si O O O O O Si O O O O O Si Si O Si O O O Si O O O Si O Si Si Si O O Si Si O Si Si Si O O O Si Si O Si O O Si O O O O O Si O Si O O O O Si O Si O Si O O O O O O O O O O O O O O O Hf Hf O O O O O Hf Hf Hf Hf O O O O O O O Hf O Hf Hf O Hf O Hf Hf O O O O O Hf O O O O O O Hf O O O Hf O O Hf Hf O Hf O O Hf O Hf Hf O Hf O O O O O O Hf Hf O Ti O Ge O Ti O O Ge O O O O Ti Ge O O Ge O O Ti O O O", "tags": "110111110011111110000100100001110110001000001000001010101010001011100111111222121221212111212211212222212221112112122112121111122212212211122211111111111111111111111111", "positions_angstrom": [[0.735, 7.272, 10.617], [10.828, 4.092, 13.206], [5.498, 1.942, 7.761], [5.205, 7.527, 11.752], [9.762, 6.755, 11.057], [3.617, 8.08, 9.782], [3.24, 6.488, 9.566], [6.597, 0.287, 14.877], [8.62, 5.064, 6.662], [3.021, 6.167, 7.968], [8.243, 8.384, 16.083], [9.112, 4.325, 11.186], [4.975, 8.582, 10.539], [9.294, 3.879, 12.72], [5.015, 4.899, 12.553], [0.932, 4.821, 14.522], [4.558, 5.653, 10.081], [2.45, 4.68, 5.759], [6.457, 4.384, 7.99], [3.416, 8.642, 6.222], [3.221, 0.674, 7.401], [8.452, 5.85, 9.057], [1.993, 8.897, 7.018], [6.089, 3.212, 6.939], [0.952, 8.59, 11.488], [8.752, 9.887, 7.284], [2.376, 6.126, 6.453], [6.188, 8.374, 7.773], [5.011, 3.895, 5.936], [4.253, 1.613, 9.875], [7.355, 4.679, 14.961], [5.442, 1.089, 10.904], [9.232, 0.253, 5.984], [8.573, 5.741, 10.639], [1.297, 2.532, 16.444], [0.744, 7.982, 7.545], [3.233, 3.182, 7.754], [9.786, 8.64, 7.456], [0.852, 7.708, 9.086], [7.53, 5.58, 7.777], [8.826, 3.444, 6.563], [0.48, 1.343, 7.602], [0.002, 1.269, 6.042], [3.533, 9.895, 5.192], [1.98, 6.18, 10.593], [3.462, 3.5, 6.155], [7.404, 2.807, 6.091], [4.726, 8.61, 7.156], [8.807, 0.345, 8.603], [3.287, 2.171, 5.248], [2.515, 5.302, 14.542], [3.953, 1.818, 8.303], [10.449, 9.305, 14.414], [2.821, 0.724, 5.795], [7.378, 6.555, 17.893], [9.991, 2.781, 5.635], [7.041, 1.226, 10.576], [9.069, 2.975, 8.105], [5.474, 5.964, 11.409], [6.768, 6.92, 7.355], [9.789, 1.638, 8.662], [0.836, 6.633, 6.615], [2.696, 1.082, 14.253], [7.237, 9.408, 7.11], [4.987, 10.06, 11.174], [9.934, 1.72, 10.293], [1.595, 1.362, 15.404], [3.229, 7.18, 5.541], [1.272, 0.677, 5.281], [7.073, 5.882, 11.218], [8.385, 4.769, 13.739], [6.139, 8.53, 9.388], [2.029, 8.017, 19.342], [9.946, 4.817, 19.971], [10.076, 1.091, 19.939], [11.095, 4.714, 23.573], [3.038, 4.72, 23.612], [8.606, 2.972, 21.804], [3.719, 1.287, 18.204], [1.89, -0.536, 23.193], [10.058, 9.932, 17.999], [11.133, 2.963, 21.616], [3.039, 8.213, 23.612], [9.956, 6.483, 17.95], [5.84, 4.726, 23.554], [0.97, -0.444, 19.399], [4.471, 8.218, 22.078], [10.998, 2.92, 19.486], [3.64, 4.632, 18.3], [2.459, -0.386, 17.987], [5.841, 1.225, 23.556], [4.725, 8.253, 19.838], [11.132, 6.466, 21.616], [5.881, 6.47, 21.596], [10.8, 2.036, 17.592], [7.616, -0.464, 18.012], [9.723, 4.721, 22.1], [11.14, 3.845, 15.778], [9.723, 1.221, 22.1], [1.891, 6.466, 23.195], [8.608, 6.473, 21.805], [7.131, -0.526, 23.188], [5.84, 8.223, 23.552], [3.52, 8.313, 18.004], [1.892, 2.965, 23.195], [3.352, -0.534, 21.794], [5.88, 2.969, 21.6], [4.867, 3.092, 18.421], [8.028, 4.169, 16.333], [4.514, 5.0, 20.028], [7.133, 2.972, 23.187], [2.082, 1.547, 19.531], [7.279, 8.191, 19.72], [8.28, 4.723, 23.617], [4.866, 1.087, 19.891], [3.355, 2.969, 21.798], [11.096, 8.222, 23.572], [8.668, 8.27, 18.165], [7.497, 1.031, 19.957], [3.042, 1.215, 23.612], [8.634, 1.1, 15.94], [7.133, 6.473, 23.185], [4.531, 6.398, 17.919], [7.103, 4.704, 19.534], [5.993, 6.522, 19.448], [8.599, 4.939, 18.162], [2.412, 7.451, 16.579], [4.472, 1.218, 22.08], [8.283, 1.225, 23.622], [8.604, -0.525, 21.806], [6.529, 2.743, 19.587], [8.28, 8.224, 23.618], [4.471, 4.72, 22.08], [6.227, -0.561, 19.502], [3.352, 6.468, 21.793], [9.722, 8.224, 22.099], [10.009, 8.214, 19.936], [1.796, 4.743, 19.057], [5.316, 8.451, 15.752], [5.879, -0.529, 21.599], [11.1, 1.215, 23.569], [11.131, -0.538, 21.613], [11.201, 6.504, 19.527], [8.564, 9.91, 14.366], [7.048, 1.974, 17.716], [8.837, 1.038, 18.186], [2.698, 2.947, 17.197], [1.988, 6.996, 14.98], [1.93, 0.492, 12.968], [6.975, 1.889, 15.957], [2.382, 8.132, 13.752], [10.825, 6.32, 14.805], [8.63, 1.222, 11.408], [8.702, 2.382, 12.762], [8.905, 10.34, 12.408], [3.681, -0.108, 14.734], [4.992, 1.429, 16.372], [4.887, 3.293, 13.362], [5.112, -0.261, 15.731], [8.932, 2.96, 18.764], [5.309, 2.023, 12.236], [6.843, 7.739, 15.192], [7.392, 8.433, 13.704], [3.378, 2.545, 13.988], [1.162, 9.323, 13.107], [6.512, 6.028, 15.108], [6.307, 3.398, 14.674], [4.903, 9.904, 17.784]]}, "run_times": ["melt and quench of 2 cells with the learned potential PET-MAD, 64 runs (168 atoms): 2,103 to 5,665 s each on 4 vCPUs (AMD EPYC, Intel Xeon).", "r²SCAN relaxation, 126 runs (168 atoms): 106 to 608 s each on 16 vCPUs (AMD EPYC, Intel Xeon).", "HSE06 single point, 4 runs (168 atoms): 455 to 755 s each on 16 vCPUs (AMD EPYC)."]}